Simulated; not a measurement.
{"formula": "Ca2La3Mg2", "space_group": "Cmmm", "property": "plasma frequency and Fermi velocity", "method": {"name": "r²SCAN", "program": "The DFT code and BoltzTraP2 26.3.1", "known_error": "In our tests on 28 metals, its plasma frequencies missed the measured ones by 13% in the median and were mostly too high, most of all in the magnets Fe and FeSn, at 1.7 and 2.6 times the measured."}, "notes": ["BoltzTraP2 interpolated the bands from 1026 irreducible k-points. The sums over the Fermi surface are at 300 K, without spin–orbit coupling. The plasma frequency is Drude's, unscreened. All electrons are taken to have one mean free path λ, which isn't calculated. Correlations that make electrons heavier are left out.", "These are the figures of the magnetic order that is given, and can change much with that order."], "values": {"plasma_frequency_eV": 2.62, "rms_fermi_velocity_1e5_m_per_s": 3.02, "resistivity_times_mean_free_path_1e-16_ohm_m2": 23.3, "lowest_plasma_frequency_eV": 1.84, "highest_plasma_frequency_eV": 2.99, "resistivity_times_mean_free_path_along_best_axis_1e-16_ohm_m2": 18.4, "resistivity_times_mean_free_path_along_worst_axis_1e-16_ohm_m2": 39.5}, "structure": {"cell": {"a": 3.871, "b": 34.101, "c": 3.781}, "sites": [["Ca", "4i", 0, 0.2009, 0], ["La", "2c", 0.5, 0, 0.5], ["La", "4i", 0, 0.076, 0], ["Mg", "4j", 0, 0.3604, 0.5]], "relaxed_in": "r²SCAN", "starting_structure": "a calculated one from the Alexandria database"}, "ground_state": {"method": "r²SCAN", "program": "dft", "energy_above_hull_meV_per_atom": null, "magnetic_order": "antiferromagnetic"}, "notes_on_the_results": {"notes": ["The plasma frequency is 2.99 eV along a, 2.86 along c and 1.84 along b, with a root mean square of 2.62. On their own k-mesh, these sums have 1.03 states per eV and atom at the Fermi level.", "The resistivity times λ is 18.4 × 10⁻¹⁶ Ω m² along a, 20.3 along c and 39.5 along b, with a harmonic mean of 23.3.", "The remaining notes are on the crystal's structure and ground state.", "The spin density's absolute value adds up to 2.19 μB per formula unit, and the moments within atomic spheres, without their signs, to 0.62. Before it's relaxed, this state lies 6.2 meV per atom below the one without spin. Another pattern of the spins is too close in energy to rank, so the pattern is in doubt, and with it the bands near the Fermi level. DFT often gives a metal weak moments that the real one lacks, so this one's may not be real.", "The energy above the hull has no value, since the competing phases weren't searched for spins that no one atom holds, which could lower them too. The crystal's state without spin lies at least 70 meV per atom above the hull, by our list of measured and predicted phases in the same method, and perhaps much more.", "In a separate calculation of its elastic constants, without spin, a strained cell relaxed to 11 meV per atom below this state, so the crystal would distort."]}, "run_times": {"this_property": ["r²SCAN single point with band energies, 6 runs (7 atoms, 392 k-points, spin-polarised): from 4.0 min (bands at 65 k-points) to 9.9 min (bands at 320 k-points) on 4 vCPUs (Intel Xeon), summing to 41 min.", "r²SCAN single point with band energies (7 atoms, 392 k-points, bands at 1,026 k-points, spin-polarised): 3.6 min on 16 vCPUs (Intel Xeon).", "BoltzTraP2, band interpolation and Boltzmann transport, 4 runs (7 atoms): from 5 s (10 bands, 65 irreducible k-points) to 14 s (14 bands, 1,026 irreducible k-points) on 4 vCPUs, summing to 29 s.", "Together these used 3.7 vCPU-hours."]}}